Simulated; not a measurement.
{"formula": "BaCu5Ga7", "space_group": "Imm2", "property": "plasma frequency and Fermi velocity", "method": {"name": "r²SCAN", "program": "The DFT code and BoltzTraP2 26.3.1", "known_error": "In our tests on 28 metals, its plasma frequencies missed the measured ones by 13% in the median and were mostly too high, most of all in the magnets Fe and FeSn, at 1.7 and 2.6 times the measured."}, "notes": ["BoltzTraP2 interpolated the bands from 1220 irreducible k-points. The sums over the Fermi surface are at 300 K, without spin–orbit coupling. The plasma frequency is Drude's, unscreened. All electrons are taken to have one mean free path λ, which isn't calculated. Correlations that make electrons heavier are left out."], "structure": {"cell": {"a": 5.172, "b": 8.993, "c": 8.902}, "sites": [["Ba", "2a", 0, 0, 0], ["Cu", "2b", 0, 0.5, 0.2615], ["Cu", "8e", 0.2482, 0.2495, 0.7486], ["Ga", "2a", 0, 0, 0.3537], ["Ga", "2a", 0, 0, 0.6489], ["Ga", "2b", 0, 0.5, 0.7426], ["Ga", "4d", 0, 0.274, 0.4925], ["Ga", "4d", 0, 0.3523, 0.012]], "relaxed_in": "r²SCAN", "starting_structure": "a calculated one from the Alexandria database"}, "values": {"plasma_frequency_eV": 4.99, "rms_fermi_velocity_1e5_m_per_s": 7.59, "resistivity_times_mean_free_path_1e-16_ohm_m2": 15.9, "lowest_plasma_frequency_eV": 4.86, "highest_plasma_frequency_eV": 5.25, "resistivity_times_mean_free_path_along_best_axis_1e-16_ohm_m2": 14.1, "resistivity_times_mean_free_path_along_worst_axis_1e-16_ohm_m2": 17.4}, "ground_state": {"method": "r²SCAN", "program": "dft", "energy_above_hull_meV_per_atom": 116, "magnetic_order": "none"}, "notes_on_the_results": {"notes": ["The plasma frequency is 5.25 eV along a, 4.86 along c and 4.86 along b, with a root mean square of 4.99. On their own k-mesh, these sums have 0.26 states per eV and atom at the Fermi level.", "The resistivity times λ is 14.1 × 10⁻¹⁶ Ω m² along a, 16.5 along b and 17.4 along c, with a harmonic mean of 15.9."]}, "run_times": {"this_property": ["r²SCAN single point with band energies, 8 runs (13 atoms, 256 k-points): from 25 s (bands at 71 k-points) to 97 s (bands at 439 k-points) on 16 vCPUs (Intel Xeon), summing to 8.9 min.", "BoltzTraP2, band interpolation and Boltzmann transport, 4 runs (13 atoms): from 7 s (4 bands, 71 irreducible k-points) to 13 s (5 bands, 1,220 irreducible k-points) on 4 vCPUs, summing to 40 s.", "Together these used 2.4 vCPU-hours."]}}